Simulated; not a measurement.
{"formula": "BaDyFe2O5", "space_group": "Pmma", "property": "band gap and magnetic moments under pressure", "method": {"name": "r²SCAN+U (U = 2.5 eV on Fe), from cells of slightly less and more volume with the shape and atoms relaxed, at 0 K", "program": "our DFT code", "known_error": "In our tests of r²SCAN on nine mostly stiff crystals without moments, the gap's dE/d ln V was on average 1.0 eV from the measured one and its dE/dP 7 meV per GPa, though a soft crystal's error per GPa can be many times that, and those tests say nothing of a magnet's slopes; none of those tests used our PAW files with 4f in the core."}, "notes": ["With 4f held in the core, the band edges are those of the other electrons, and the real crystal may have a 4f level between them.", "The remaining notes are on the crystal's structure and ground state.", "Dy is calculated as trivalent, with its 4f electrons held in the core, so their moment and levels are left out. Its PAW file is pslibrary's, regenerated with an added f projector that was set by agreement with VASP.", "In our tests on oxides, the gap in r²SCAN with a U missed measured ones by 0.5 eV on average, and was about as often too wide as too narrow.", "r²SCAN+U can choose the wrong magnetic order, or give one to a crystal that really has none."], "caution": "The crystal's structure or ground state is in some doubt; see the notes after the results.", "values": {"gap_slope_with_pressure_meV_per_GPa": -19.5, "gap_slope_with_log_volume_eV": 2.69, "least_direct_gap_slope_with_log_volume_eV": 2.8, "log_moment_slope_with_log_volume": 0.17, "hydrostatic_bulk_modulus_GPa": 138}, "structure": {"cell": {"a": 8.059, "b": 3.843, "c": 7.56}, "sites": [["Ba", "2a", 0, 0, 0], ["Dy", "2c", 0, 0, 0.5], ["Fe", "2f", 0.25, 0.5, 0.2554], ["Fe", "2f", 0.25, 0.5, 0.7306], ["O", "2e", 0.25, 0, 0.315], ["O", "2e", 0.25, 0, 0.6771], ["O", "2f", 0.25, 0.5, 0.0051], ["O", "4j", 0.0126, 0.5, 0.313]], "relaxed_in": "r²SCAN+U (U = 2.5 eV on Fe)", "starting_structure": "a measured one from the Crystallography Open Database"}, "ground_state": {"method": "r²SCAN+U", "program": "our DFT code", "energy_above_hull_meV_per_atom": 16, "band_gap_eV": 1.33, "magnetic_order_without_4f_moments": "antiferromagnetic"}, "notes_on_the_results": {"notes": ["With 2% less and more volume (steps of 0.02 in ln V), and the shape and atoms relaxed, in the same magnetic order, the pressure changes by +2.87 and −2.65 GPa, which is a bulk modulus of 138 GPa. Each 1% of volume changes a by 0.28%, b by 0.21% and c by 0.51%.", "The r²SCAN+U gap changes by −53 meV when squeezed and by +55 meV when stretched, so dE/d ln V is 2.69 eV and dE/dP is −19.5 meV per GPa.", "The least direct gap changes by −55 meV when squeezed and by +57 meV when stretched, so its dE/d ln V is 2.80 eV and its dE/dP is −20.3 meV per GPa.", "The integral of the spin density's size, which is 0.91 μB per atom, changes by −0.35% when squeezed and by +0.33% when stretched, so d ln m/d ln V is 0.17.", "The remaining notes are on the crystal's structure and ground state.", "The lowest calculated mixture of competing phases rests on the fitted energy of Fe, with which that metal's compounds are usually off by 0.1 eV for each of its atoms, and seldom by over 0.3. Alloys and other metal-rich compounds of Fe are left out in r²SCAN+U, and one of them might lower the mixture."]}, "run_times": {"this_property": ["Our DFT code, r²SCAN+U relaxation in a fixed cell, 6 runs (36 atoms, 96 k-points, spin-polarised): from 43 s (1 step) to 2.0 min (7 steps) on 16 vCPUs (AMD EPYC), summing to 9.3 min.", "Our DFT code, r²SCAN+U single point with band energies, 3 runs (36 atoms, 96 k-points, spin-polarised): from 39 s (bands at 32 k-points) to 54 s (bands at 41 k-points) on 16 vCPUs (AMD EPYC), summing to 2.5 min.", "Together these used 3.1 vCPU-hours."]}}